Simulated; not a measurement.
{"formula": "BeSe", "space_group": "F-43m", "property": "relaxed structure and ground state", "method": {"name": "revPBE", "program": "dft", "in_general": "The crystal is relaxed with density functional theory in a plane-wave PAW code, using revPBE, a GGA functional, with spin. DFT starts from a learned potential's guess (PET-MAD or PET-OMat) where that lies near the starting structure, and from the starting structure too where the guess goes far. A few collinear magnetic orders are tried wherever a moment survives, and the relaxation keeps the starting symmetry unless such an order lowers it. All this is at 0 K, for perfectly ordered crystals, without zero-point energy, spin–orbit coupling, a Hubbard U or long-range dispersion forces."}, "values": {"volume_Å3_per_atom": 17.71, "density_g_per_cm3": 4.12, "formation_energy_eV_per_atom": -0.755, "band_gap_eV": 2.8, "least_direct_gap_eV": 4.17, "magnetic_order": "none"}, "structure": {"cell": {"a": 5.214}, "sites": [["Be", "4a", 0, 0, 0], ["Se", "4c", 0.25, 0.25, 0.25]], "relaxed_in": "revPBE", "starting_structure": "a calculated one from the Materials Project", "before_relaxation": {"space_group": "F-43m", "cell": {"a": 5.168}, "sites": [["Be", "4a", 0, 0, 0], ["Se", "4c", 0.25, 0.25, 0.25]]}}, "notes_on_the_results": {"notes": ["Relaxed BeSe: space group F-43m, 2 atoms in the primitive cell, 17.71 Å³ per atom, 4.12 g/cm³", "Neighbours: Be has 4 Se at 2.26 Å [BeSe₄ tetrahedron]. Se has 4 Be at 2.26 Å. The shortest Be–Be distance is 3.69 Å.", "Formation energy: −0.755 eV per atom, from hcp Be (space group P6_3/mmc) and trigonal Se (space group P3_121).", "Magnetism: no moments survive from a start with parallel spins.", "Band gap (revPBE): 2.80 eV, indirect, from Γ to X. The least direct gap is 4.17 eV, at Γ."]}, "run_times": {"this_calculation": ["revPBE single point, 2 runs (2 atoms): 1 s (1,024 k-points) and 3 s (7×7×7 k-mesh, spin-polarised) on 4 vCPUs.", "revPBE relaxation (2 atoms, 7×7×7 k-mesh, 4 steps): 2 s on 4 vCPUs (AMD EPYC).", "revPBE single point with band energies, 2 runs (2 atoms, 6×6×6 k-mesh): 1 s (bands at 68 k-points) and 3 s (bands at 11 k-points) on 4 vCPUs.", "Together these used 40 vCPU-seconds."]}}